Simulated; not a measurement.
{"formula": "WMoS4", "space_group": "P-3m1", "property": "relaxed structure and formation energy", "method": {"name": "r²SCAN+rVV10", "program": "our DFT code", "known_error": "On layered crystals in our tests, it missed measured formation enthalpies by 0.08 eV per atom and volumes by 1.9% on average. Its competing phases and elements may have used any of our builds. Put on one zero, their energies agreed within 0.13 meV per atom in nine of ten, but about one magnetic run in fifty ended in another state."}, "notes": ["The values with spin–orbit coupling rest on a further run, with no atom moved. All the others leave it out. In our tests on six compounds, our DFT code and VASP differed by 0.01 eV per atom on average in the coupling's effect on the formation energy.", "The hull is built from a list of measured and predicted phases of these elements, in the same method. Most of those were relaxed by a learned potential and then loosely by DFT, which in a few left the potential's cell as it was.", "In our tests the cohesive energies of 22 transition metals missed by 0.4 eV per atom on average, and a compound carries its elements' errors in proportion.", "A label such as S1 counts that element's sites, in the structure's order.", "Through its 6 S, W shares edges with 6 W. Through its 6 S, Mo shares edges with 6 Mo.", "The formation energy is relative to bcc W, bcc Mo and orthorhombic S₈."], "caution": "Some of these results are doubtful; see the notes after them.", "values": {"formation_energy_eV_per_atom": -0.954, "energy_above_hull_meV_per_atom": 0, "cohesive_energy_eV_per_atom": 5.4, "band_gap_eV": 0.98, "gap_is_direct": false, "least_direct_gap_eV": 1.56, "density_g_per_cm3": 6.24, "volume_Å3_per_atom": 18.09, "magnetic_order": "none", "formation_energy_with_spin_orbit_eV_per_atom": -0.941, "band_gap_with_spin_orbit_eV": 0.96, "least_direct_gap_with_spin_orbit_eV": 1.38, "dimensions_of_bonding": 2, "is_polar": false, "nearest_neighbours_Å": {"Mo–S": 2.4, "W–S": 2.41}, "neighbours": {"W": "6 S at 2.41 Å and 6 W at 3.17 Å [WS₆ trigonal prism]", "Mo": "6 S at 2.40 Å and 6 Mo at 3.17 Å [MoS₆ trigonal prism]", "S1": "3 Mo at 2.40 Å", "S2": "3 Mo at 2.40 Å", "S3": "3 W at 2.41 Å", "S4": "3 W at 2.41 Å"}, "lowest_mixture_of_other_formulas": [{"formula": "MoS2", "space_group": "P6_3/mmc", "share_of_atoms": 0.5, "formation_energy_eV_per_atom": -0.991, "structure_is_from": "the Materials Project"}, {"formula": "WS2", "space_group": "P6_3/mmc", "share_of_atoms": 0.5, "formation_energy_eV_per_atom": -0.916, "structure_is_from": "the Materials Project"}], "energy_above_that_mixture_meV_per_atom": 0}, "measured": ["Measured on MoWS4 (alloy, P63/mmc): band gap 1.4 eV (photoluminescence at ambient conditions).", "Measured on MoWS4 (alloy, P63/mmc): smallest direct gap 1.85 eV (photoluminescence)."], "structure": {"cell": {"a": 3.172, "c": 24.925}, "sites": [["W", "2d", "1/3", "2/3", 0.1253], ["Mo", "2d", "1/3", "2/3", 0.6247], ["S", "2d", "1/3", "2/3", 0.3128], ["S", "2d", "1/3", "2/3", 0.4377], ["S", "2d", "1/3", "2/3", 0.8121], ["S", "2d", "1/3", "2/3", 0.9374]], "relaxed_in": "r²SCAN+rVV10", "before_relaxation": {"source": "a calculated one from the Alexandria database", "space_group": "P-3m1", "cell": {"a": 3.19, "c": 30.218}, "sites": [["W", "2d", "1/3", "2/3", 0.1183], ["Mo", "2d", "1/3", "2/3", 0.6542], ["S", "2d", "1/3", "2/3", 0.294], ["S", "2d", "1/3", "2/3", 0.3976], ["S", "2d", "1/3", "2/3", 0.8296], ["S", "2d", "1/3", "2/3", 0.9337]]}}, "notes_on_the_results": {"notes": ["DFT reaches this structure both by itself and after a learned potential has taken the relaxation's first steps. No distortion of lower symmetry was looked for, except any that an order of spins or orbitals brings, so the crystal may be unstable against one.", "The crystal's relaxation moved far from the starting structure.", "The strongest bonds, judged by their lengths, form layers, and the shortest contact between those is S–S at 3.61 Å.", "Another structure of this formula, one from the Materials Project in space group P-6m2, is level with the crystal, and has nearly the same volume.", "No moments survive from a start with parallel spins.", "The band gap is indirect, from Γ to K. The least direct gap lies at K.", "At its size, the gap in r²SCAN+rVV10 is typically 20 to 40% too narrow, by our tests, and can be under half the real one."]}, "run_times": {"relaxation_and_ground_state": ["The learned potential PET-MAD, first guess at the structure, which DFT may not use (12 atoms): 10 s on 4 vCPUs (AMD EPYC).", "Our DFT code, r²SCAN+rVV10 single point, 3 runs (12 atoms): from 7 s (49 k-points, spin-polarised) to 10 s (64 k-points) on 4 vCPUs (AMD EPYC), summing to 24 s.", "Our DFT code, r²SCAN+rVV10 relaxation, 5 runs (12 atoms): from 6 s (49 k-points, 2 steps) to 15 s (36 k-points, 8 steps) on 4 vCPUs (AMD EPYC), summing to 46 s.", "Our DFT code, r²SCAN+rVV10 relaxation (12 atoms, 225 k-points, 2 steps): 5 s on 16 vCPUs (AMD EPYC).", "Our DFT code, r²SCAN+rVV10 single point with band energies (12 atoms, 144 k-points, bands at 122 k-points): 12 s on 16 vCPUs (AMD EPYC).", "Our DFT code, r²SCAN+rVV10 single point with band energies, 2 runs (12 atoms, 144 k-points): 7 s (bands at 21 k-points) and 8 s (bands at 17 k-points) on 4 vCPUs (AMD EPYC).", "Our DFT code, r²SCAN+rVV10+SOC single point with band energies (12 atoms, 64 k-points, bands at 9 k-points): 7 s on 16 vCPUs (AMD EPYC).", "Together these used 13 vCPU-minutes."]}}